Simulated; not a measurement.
{"material": "amorphous Hf₀.₉Al₀.₁O₁.₁₉N₀.₅₁ on GaP", "family": "amorphous insulators on silicon, germanium and other cubic channels", "design": {"channel": "GaP", "host": "Hf", "guest": "Al", "share": 0.1, "nitrogen": 0.3}, "what": "one cell of amorphous Hf₀.₉Al₀.₁O₁.₁₉N₀.₅₁", "formula": "Al4Hf35N20O46", "method": "Quenched from the melt with the learned potential PET-MAD, which also gave the vibrations, and relaxed with its cell in r²SCAN (our DFT code). The gap with vibrations is from one snapshot, so its difference from the gap at rest is noisy. A gap is at Γ. It passes over one filled level for every 20 anions, and up to as many empty ones that are spread over fewer than ten atoms. The optical permittivity is from r²SCAN in VASP.", "check_against_measurements": {"summary": "This method failed its check, against internal photoemission from one group on 12 channels and photoemission from seven groups on silicon. Between channels, a change in the insulator's conduction edge over the channel's valence edge was 0.68 eV off (root mean square), where 0.5 was allowed and predicting no change gives 0.70. A change of insulator was 0.69 eV off for electrons, against 0.64, and 0.87 for holes, against 0.92. Without silica, both were about twice as far off as predicting no change. Against internal photoemission, the conduction edges of insulators other than silica lay 0.5 eV too low on silicon, on average, and 0.5 eV too high on germanium. Barriers for holes were 0.7 eV too high on average, and Al₂O₃'s and HfO₂'s on silicon 0.9 to 2.3 eV too high. Nine of the alloy channels weren't compared, SiGe among them. The channel's gap, which the barrier for electrons subtracts, is unchecked, as are the density, the permittivity and the bonds.", "properties": {}}, "caveats": ["By our own rule, a cell is partly crystallised if its cations' strongest Bragg peak is over half a perfect crystal's. Glassy ones have 0.15 to 0.4 of it, and some lie between.", "The hybrid's gaps of these glasses can miss those of real films by about 2 eV either way. Silica's is 9.9 eV against a measured 8.9 (Afanas'ev and Stesmans, 2000)."], "quench_ps": 13.8, "partly_crystallised": false, "density_g_cm3": 9.075, "optical_permittivity_zz": 5.043, "gap_ev": {"r2scan": 3.381, "hse06": 4.242, "dielectric_dependent_pbe0": 4.572, "dielectric_dependent_pbe0_with_vibrations": 4.315}, "cations": {"Al": {"anions_around": 4.0, "median_bond_angstrom": 1.771}, "Hf": {"anions_around": 6.114, "median_bond_angstrom": 2.134}}, "largest_force_left_ev_angstrom": 0.018, "structure_from_learned_potential": {"lattice_angstrom": [[11.072, 0.0, 0.0], [0.0, 11.072, 0.0], [0.0, 0.0, 11.072]], "sites_fractional": [["Hf", 0.0808, 0.9396, 0.9208], ["N", 0.1809, 0.1684, 0.502], ["Hf", 0.1223, 0.7844, 0.4598], ["Hf", 0.5752, 0.6419, 0.7792], ["Al", 0.8299, 0.9787, 0.9422], ["Hf", 0.1162, 0.273, 0.8361], ["O", 0.8841, 0.5726, 0.0009], ["Hf", 0.2612, 0.5401, 0.4346], ["Hf", 0.8301, 0.7207, 0.8905], ["O", 0.068, 0.4576, 0.8606], ["Hf", 0.5158, 0.7294, 0.2544], ["O", 0.9018, 0.342, 0.4191], ["N", 0.2077, 0.6567, 0.5791], ["O", 0.6611, 0.8356, 0.2545], ["O", 0.771, 0.1206, 0.9009], ["O", 0.3885, 0.0292, 0.9618], ["O", 0.5107, 0.9942, 0.5213], ["Hf", 0.3281, 0.2857, 0.5878], ["N", 0.0195, 0.1839, 0.6937], ["N", 0.6451, 0.519, 0.6454], ["O", 0.4112, 0.5437, 0.3192], ["Hf", 0.9587, 0.5119, 0.331], ["N", 0.1394, 0.1137, 0.9533], ["Al", 0.3327, 0.4737, 0.879], ["Hf", 0.2884, 0.8992, 0.2104], ["O", 0.6425, 0.364, 0.4415], ["Hf", 0.4596, 0.443, 0.1705], ["O", 0.1447, 0.6175, 0.0734], ["O", 0.7117, 0.7741, 0.7402], ["N", 0.501, 0.2367, 0.6589], ["O", 0.2639, 0.8997, 0.5617], ["N", 0.8133, 0.1777, 0.157], ["Hf", 0.6234, 0.9045, 0.6405], ["N", 0.0232, 0.9448, 0.5279], ["Hf", 0.0217, 0.4678, 0.0395], ["N", 0.6823, 0.1318, 0.3583], ["Hf", 0.5562, 0.5194, 0.4832], ["Hf", 0.2361, 0.2137, 0.3183], ["Hf", 0.7187, 0.4997, 0.0602], ["O", 0.2755, 0.1542, 0.7305], ["O", 0.9839, 0.2968, 0.9819], ["O", 0.6065, 0.0398, 0.0883], ["Hf", 0.3013, 0.6972, 0.9952], ["Hf", 0.0012, 0.1637, 0.1098], ["O", 0.5525, 0.9728, 0.7968], ["Hf", 0.8969, 0.8448, 0.6337], ["O", 0.0487, 0.1211, 0.2933], ["N", 0.7598, 0.2894, 0.6769], ["Hf", 0.7317, 0.0191, 0.2334], ["O", 0.1228, 0.6264, 0.347], ["O", 0.907, 0.6742, 0.244], ["O", 0.9707, 0.7884, 0.9958], ["O", 0.3081, 0.0731, 0.2106], ["Hf", 0.6055, 0.3525, 0.7738], ["Hf", 0.5555, 0.1796, 0.4815], ["O", 0.715, 0.3682, 0.9294], ["N", 0.3715, 0.8108, 0.3506], ["N", 0.1808, 0.3826, 0.6685], ["O", 0.0586, 0.4371, 0.2082], ["O", 0.363, 0.2983, 0.1806], ["Hf", 0.8437, 0.1386, 0.7347], ["O", 0.4708, 0.4831, 0.8035], ["O", 0.9513, 0.6921, 0.7433], ["N", 0.6186, 0.3484, 0.1556], ["Hf", 0.0571, 0.3055, 0.5502], ["Hf", 0.0958, 0.557, 0.7119], ["N", 0.4265, 0.8048, 0.1031], ["O", 0.4369, 0.7605, 0.8601], ["O", 0.9444, 0.0005, 0.0519], ["O", 0.5908, 0.5877, 0.1628], ["O", 0.175, 0.3852, 0.4112], ["Hf", 0.3004, 0.7629, 0.7123], ["N", 0.2489, 0.6192, 0.8278], ["Hf", 0.0454, 0.748, 0.1543], ["Al", 0.0064, 0.9839, 0.3581], ["O", 0.8342, 0.4478, 0.2003], ["Hf", 0.6593, 0.2159, 0.0257], ["N", 0.6734, 0.6188, 0.9195], ["Hf", 0.1469, 0.0437, 0.6297], ["O", 0.7622, 0.0183, 0.6346], ["N", 0.3982, 0.2311, 0.4208], ["O", 0.9687, 0.4741, 0.5989], ["Hf", 0.7517, 0.2965, 0.2855], ["O", 0.7467, 0.8301, 0.5236], ["O", 0.3943, 0.4676, 0.5452], ["Hf", 0.4438, 0.1206, 0.799], ["O", 0.4676, 0.7804, 0.6189], ["O", 0.1931, 0.893, 0.7813], ["O", 0.7928, 0.5588, 0.4215], ["N", 0.5118, 0.2394, 0.9124], ["Hf", 0.5293, 0.9081, 0.9808], ["O", 0.2721, 0.3314, 0.9229], ["N", 0.9262, 0.9438, 0.8057], ["Al", 0.4061, 0.8766, 0.4932], ["O", 0.1926, 0.8451, 0.0508], ["O", 0.9518, 0.7281, 0.4893], ["Hf", 0.2992, 0.182, 0.0434], ["O", 0.1611, 0.244, 0.1472], ["O", 0.5985, 0.6793, 0.4134], ["N", 0.1158, 0.8688, 0.2878], ["Hf", 0.7829, 0.7417, 0.3738], ["O", 0.3777, 0.531, 0.0284], ["O", 0.7236, 0.8647, 0.9694], ["Hf", 0.795, 0.4295, 0.5649], ["O", 0.8673, 0.922, 0.3119]]}, "structure_after_r2scan": {"lattice_angstrom": [[11.018, -0.08, -0.025], [-0.08, 11.152, 0.041], [-0.025, 0.041, 10.977]], "sites_fractional": [["Hf", 0.0765, 0.9407, 0.9192], ["N", 0.1795, 0.169, 0.5006], ["Hf", 0.134, 0.7853, 0.4545], ["Hf", 0.5711, 0.6432, 0.774], ["Al", 0.8212, 0.979, 0.934], ["Hf", 0.1073, 0.2768, 0.8414], ["O", 0.8849, 0.5807, 0.0053], ["Hf", 0.2681, 0.5429, 0.4369], ["Hf", 0.8252, 0.7197, 0.8881], ["O", 0.0606, 0.4593, 0.8678], ["Hf", 0.5119, 0.725, 0.2574], ["O", 0.9018, 0.341, 0.42], ["N", 0.2115, 0.6576, 0.5821], ["O", 0.6563, 0.8364, 0.2564], ["O", 0.7652, 0.1217, 0.8943], ["O", 0.3874, 0.0269, 0.9623], ["O", 0.5116, 0.9853, 0.5112], ["Hf", 0.3342, 0.2872, 0.5862], ["N", 0.0182, 0.1795, 0.6909], ["N", 0.6463, 0.5183, 0.6456], ["O", 0.4183, 0.5429, 0.3194], ["Hf", 0.9609, 0.522, 0.3443], ["N", 0.1379, 0.1135, 0.9534], ["Al", 0.3298, 0.4726, 0.8792], ["Hf", 0.2864, 0.8973, 0.2068], ["O", 0.6529, 0.3584, 0.4501], ["Hf", 0.4617, 0.4412, 0.1706], ["O", 0.1398, 0.6182, 0.0753], ["O", 0.7099, 0.77, 0.734], ["N", 0.5079, 0.2423, 0.6642], ["O", 0.2666, 0.9008, 0.5618], ["N", 0.8148, 0.1769, 0.1568], ["Hf", 0.6258, 0.9088, 0.6385], ["N", 0.0285, 0.9371, 0.5249], ["Hf", 0.0122, 0.4637, 0.0556], ["N", 0.6817, 0.1341, 0.3532], ["Hf", 0.5655, 0.5161, 0.4788], ["Hf", 0.2415, 0.2117, 0.3195], ["Hf", 0.7202, 0.5019, 0.0618], ["O", 0.2837, 0.1471, 0.7246], ["O", 0.9817, 0.2957, 0.989], ["O", 0.6067, 0.0389, 0.0871], ["Hf", 0.2976, 0.6925, 0.9977], ["Hf", 0.0028, 0.1592, 0.1112], ["O", 0.5519, 0.9712, 0.7965], ["Hf", 0.9093, 0.8277, 0.6322], ["O", 0.0496, 0.1164, 0.2931], ["N", 0.7754, 0.3079, 0.6951], ["Hf", 0.7308, 0.0194, 0.2315], ["O", 0.1276, 0.626, 0.3504], ["O", 0.9021, 0.6753, 0.2461], ["O", 0.9665, 0.7938, 0.9908], ["O", 0.307, 0.0696, 0.212], ["Hf", 0.6076, 0.3613, 0.7777], ["Hf", 0.5667, 0.1695, 0.4903], ["O", 0.7169, 0.3685, 0.935], ["N", 0.358, 0.7995, 0.3527], ["N", 0.1759, 0.3798, 0.6749], ["O", 0.0655, 0.4449, 0.2245], ["O", 0.37, 0.2939, 0.1826], ["Hf", 0.8345, 0.1422, 0.7257], ["O", 0.4682, 0.484, 0.8034], ["O", 0.9492, 0.6801, 0.7434], ["N", 0.623, 0.3516, 0.1599], ["Hf", 0.0588, 0.3028, 0.5482], ["Hf", 0.0977, 0.5504, 0.7139], ["N", 0.4234, 0.8012, 0.1056], ["O", 0.4341, 0.7605, 0.8637], ["O", 0.9376, 0.0027, 0.043], ["O", 0.5929, 0.5895, 0.1644], ["O", 0.1953, 0.3819, 0.4188], ["Hf", 0.2981, 0.7651, 0.7151], ["N", 0.2487, 0.6172, 0.8277], ["Hf", 0.0384, 0.7468, 0.1491], ["Al", 0.0071, 0.9784, 0.3562], ["O", 0.8488, 0.4445, 0.1909], ["Hf", 0.6592, 0.2177, 0.0283], ["N", 0.6715, 0.6138, 0.9149], ["Hf", 0.1466, 0.0448, 0.6292], ["O", 0.711, 0.0672, 0.6184], ["N", 0.4049, 0.2233, 0.4279], ["O", 0.9822, 0.4861, 0.5687], ["Hf", 0.7578, 0.2959, 0.2877], ["O", 0.7616, 0.8497, 0.5259], ["O", 0.4016, 0.4683, 0.5464], ["Hf", 0.4487, 0.1216, 0.7991], ["O", 0.4675, 0.7818, 0.6236], ["O", 0.1809, 0.8905, 0.777], ["O", 0.7814, 0.5589, 0.4173], ["N", 0.5053, 0.2409, 0.9215], ["Hf", 0.526, 0.9062, 0.9804], ["O", 0.269, 0.33, 0.9206], ["N", 0.9111, 0.941, 0.7935], ["Al", 0.4061, 0.8684, 0.4927], ["O", 0.1898, 0.8447, 0.0453], ["O", 0.9547, 0.7212, 0.4804], ["Hf", 0.3029, 0.1825, 0.0415], ["O", 0.1642, 0.2463, 0.1473], ["O", 0.5971, 0.687, 0.4229], ["N", 0.1127, 0.867, 0.2801], ["Hf", 0.7813, 0.7477, 0.3752], ["O", 0.3746, 0.5278, 0.0304], ["O", 0.718, 0.8627, 0.9666], ["Hf", 0.8008, 0.4338, 0.5677], ["O", 0.8662, 0.9203, 0.3084]]}, "run_times": ["r²SCAN and HSE06 on the channel's crystal in our DFT code (8 atoms): 15 s on 16 vCPUs (AMD EPYC).", "melt, quench and vibrations of the glass with PET-MAD, 6 runs (105 atoms): 884 to 3,028 s each on 4 vCPUs (AMD EPYC, Intel Xeon).", "r²SCAN relaxation of the glass in our DFT code, 6 runs (105 atoms): 165 to 512 s each on 16 vCPUs (AMD EPYC, Intel Xeon).", "levels of the glass in our DFT code, once with HSE06 and twice with dielectric-dependent PBE0, 6 runs (105 atoms): 536 to 952 s each on 16 vCPUs (AMD EPYC, Intel Xeon).", "melt and quench of the insulator on the channel with PET-MAD, 10 runs (225 atoms): 927 to 1,206 s each on 16 vCPUs (AMD EPYC).", "r²SCAN relaxation of the stack in our DFT code, 10 runs (225 atoms): 258 to 734 s each on 16 vCPUs (AMD EPYC, Intel Xeon)."]}